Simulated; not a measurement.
{"formula": "Rb3CaPb2Br9", "space_group": "P-3m1", "property": "spin–orbit splittings at the band edges", "method": {"name": "r²SCAN with spin–orbit coupling", "program": "dft", "known_error": "In our tests on 11 semiconductors with no atom heavier than tellurium, r²SCAN's split-off energies were typically 5% under the measured ones (in Carrier and Wei, arXiv:cond-mat/0403409), while its gaps are usually too narrow, and its spin splittings have had only one test against measurement (Sakano et al., arXiv:1205.3005)."}, "notes": ["The bands, and so the gap, were made self-consistent with spin–orbit coupling, with no atom moved.", "The crystal has an inversion, which with time reversal keeps every level twofold, so no band's spins are split.", "The remaining notes are on the crystal's structure and ground state.", "Without spin–orbit coupling, the gap in r²SCAN+rVV10 of a halide of Tl or Pb is typically about 10% too narrow.", "With spin–orbit coupling a gap in r²SCAN+rVV10 is usually too narrow, so it needn't be nearer the real one than the gap without."], "values": {"r²SCAN_gap_without_the_coupling_eV": 3.32, "r²SCAN_gap_with_the_coupling_eV": 2.35, "valence_top_at": "Γ", "conduction_bottom_at": "Γ", "valence_spin_splitting_meV": 0, "valence_spin_splitting_coefficient_α_eV_Å": 0, "conduction_spin_splitting_meV": 0, "conduction_spin_splitting_coefficient_α_eV_Å": 0}, "structure": {"cell": {"a": 8.169, "c": 10.132}, "sites": [["Rb", "1a", 0, 0, 0], ["Rb", "2d", "1/3", "2/3", 0.3592], ["Ca", "1b", 0, 0, 0.5], ["Pb", "2d", "1/3", "2/3", 0.8305], ["Br", "3e", 0.5, 0, 0], ["Br", "6i", 0.164, 0.836, 0.6587]], "relaxed_in": "r²SCAN+rVV10", "starting_structure": "a calculated one from the Alexandria database"}, "ground_state": {"method": "r²SCAN+rVV10", "program": "dft", "energy_above_hull_meV_per_atom": 78, "magnetic_order": "none"}, "notes_on_the_results": {"notes": ["Without the coupling, the conduction edge at Γ has three levels within 253 meV. With it, the second pair of levels there lies 1.38 eV higher than the first, and the third 1.58 eV higher. The closest fit to one threefold level has a split-off energy of 1.47 eV. That doesn't count as a value, since without the coupling another level lies 460 meV higher, and the coupling here may be strong enough to mingle the two.", "Without the coupling, the valence edge isn't a threefold level that lies clear of the other bands, so it gets no split-off energy."]}, "run_times": {"this_property": ["r²SCAN single point, 2 runs (15 atoms): 8 s (18 k-points) and 26 s (100 k-points) on 4 vCPUs (Intel Xeon).", "r²SCAN single point with band energies (15 atoms, 18 k-points, bands at 35 k-points): 12 s on 16 vCPUs (Intel Xeon).", "r²SCAN single point with band energies (15 atoms, 18 k-points, bands at 4 k-points): 12 s on 4 vCPUs (Intel Xeon).", "r²SCAN+SOC single point with band energies (15 atoms, 18 k-points, with a search for the band edges over many further k-points): 21 s on 16 vCPUs (Intel Xeon).", "Together these used 12 vCPU-minutes."]}}